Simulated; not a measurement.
{"formula": "CdZnSe2", "space_group": "Pmn2_1", "property": "infrared spectrum", "method": {"name": "r²SCAN+rVV10, from the harmonic vibrations at Γ and the Born charges, with the response to a field in r²SCAN", "program": "dft", "known_error": "In our tests of r²SCAN on 200 measured infrared and Raman lines of 41 crystals, half of the frequencies were within 1.6% and nine in ten within 7%, soft ones worst, but no intensity was compared with a measurement."}, "notes": ["By symmetry, the optical modes are 4A2, seen in Raman spectra alone; and 7A1 + 3B1 + 7B2, seen in both Raman and infrared spectra.", "Only a few kinds of bond are examined in naming a mode's motion, so it may also stretch others.", "The lines are at their harmonic, transverse frequencies. Stability away from Γ wasn't calculated. Intensities are areas, averaged over directions and for a mole of the formula as it's written. A relative one has the largest as 100, and is null where symmetry forbids the line. Brackets give the direction of the field that is absorbed. Only the main shares of the kinetic energy are given.", "The remaining notes are on the crystal's structure and ground state.", "The gap in r²SCAN+rVV10 is typically 20 to 30% too narrow, by our tests."], "caution": "Some of these results are doubtful; see the notes after them.", "values": {"infrared_active_lines": 17, "strongest_line_cm-1": 178, "its_intensity_km_per_mol": 152, "total_intensity_km_per_mol": 652, "highest_polar_longitudinal_frequency_cm-1": 237, "lines": [{"frequency_cm-1": 33, "symmetry": "A2", "relative_intensity": null, "raman_active": true, "kinetic_energy": "Cd 64%, Se 34%"}, {"frequency_cm-1": 40, "symmetry": "B1 (∥ a)", "relative_intensity": 0, "raman_active": true, "kinetic_energy": "Se 42%, Cd 30%, Zn 28%"}, {"frequency_cm-1": 40, "symmetry": "A1 (∥ c)", "relative_intensity": 0, "raman_active": true, "kinetic_energy": "Cd 43%, Se 40%, Zn 17%"}, {"frequency_cm-1": 60, "symmetry": "A2", "relative_intensity": null, "raman_active": true, "kinetic_energy": "Zn 57%, Se 39%"}, {"frequency_cm-1": 64, "symmetry": "A1 (∥ c)", "relative_intensity": 0, "raman_active": true, "kinetic_energy": "Se 36%, Zn 32%, Cd 31%"}, {"frequency_cm-1": 67, "symmetry": "B2 (∥ b)", "relative_intensity": 0, "raman_active": true, "kinetic_energy": "Cd 56%, Se 25%, Zn 19%"}, {"frequency_cm-1": 136, "symmetry": "A1 (∥ c)", "relative_intensity": 1, "raman_active": true, "kinetic_energy": "Se 40%, Zn 35%, Cd 26%"}, {"frequency_cm-1": 143, "symmetry": "B2 (∥ b)", "relative_intensity": 2, "raman_active": true, "kinetic_energy": "Cd 56%, Zn 26%, Se 17%"}, {"frequency_cm-1": 163, "symmetry": "B2 (∥ b)", "relative_intensity": 7, "raman_active": true, "kinetic_energy": "Zn 48%, Se 31%, Cd 22%"}, {"frequency_cm-1": 178, "symmetry": "B1 (∥ a)", "relative_intensity": 72, "raman_active": true, "kinetic_energy": "Se 62%, Cd 36%"}, {"frequency_cm-1": 178, "symmetry": "A1 (∥ c)", "relative_intensity": 100, "raman_active": true, "kinetic_energy": "Se 62%, Cd 29%"}, {"frequency_cm-1": 181, "symmetry": "A1 (∥ c)", "relative_intensity": 0, "raman_active": true, "kinetic_energy": "Se 64%, Cd 36%"}, {"frequency_cm-1": 182, "symmetry": "A2", "relative_intensity": null, "raman_active": true, "kinetic_energy": "Se 62%, Cd 27%"}, {"frequency_cm-1": 182, "symmetry": "B2 (∥ b)", "relative_intensity": 0, "raman_active": true, "kinetic_energy": "Se 83%"}, {"frequency_cm-1": 190, "symmetry": "B2 (∥ b)", "relative_intensity": 96, "raman_active": true, "kinetic_energy": "Se 55%, Zn 28%, Cd 17%"}, {"frequency_cm-1": 193, "symmetry": "A2", "relative_intensity": null, "raman_active": true, "kinetic_energy": "Se 64%, Zn 30%", "motion": "stretches Zn–Se"}, {"frequency_cm-1": 194, "symmetry": "B1 (∥ a)", "relative_intensity": 63, "raman_active": true, "kinetic_energy": "Zn 51%, Se 49%", "motion": "stretches Zn–Se"}, {"frequency_cm-1": 201, "symmetry": "A1 (∥ c)", "relative_intensity": 34, "raman_active": true, "kinetic_energy": "Se 53%, Zn 46%", "motion": "stretches Zn–Se"}, {"frequency_cm-1": 202, "symmetry": "B2 (∥ b)", "relative_intensity": 10, "raman_active": true, "kinetic_energy": "Se 75%, Zn 17%", "motion": "stretches Zn–Se"}, {"frequency_cm-1": 216, "symmetry": "B2 (∥ b)", "relative_intensity": 26, "raman_active": true, "kinetic_energy": "Se 66%, Zn 31%", "motion": "stretches Zn–Se"}, {"frequency_cm-1": 217, "symmetry": "A1 (∥ c)", "relative_intensity": 15, "raman_active": true, "kinetic_energy": "Se 58%, Zn 42%", "motion": "stretches Zn–Se"}]}, "structure": {"cell": {"a": 4.119, "b": 7.26, "c": 6.751}, "sites": [["Cd", "2a", 0, 0.0935, 0], ["Zn", "2a", 0, 0.4228, 0.4973], ["Se", "2a", 0, 0.1042, 0.6106], ["Se", "2a", 0, 0.4351, 0.1325]], "relaxed_in": "r²SCAN+rVV10", "starting_structure": "a calculated one from the Alexandria database"}, "ground_state": {"method": "r²SCAN+rVV10", "program": "dft", "energy_above_hull_meV_per_atom": 17, "magnetic_order": "none"}, "notes_on_the_results": {"notes": ["The second strongest line, at 190 cm⁻¹, is 96% as strong as the strongest, so a small error could make them change places.", "The Born charges, as means over directions and each element's atoms, are 2.17 for Cd, 2.08 for Zn and −2.12 for Se.", "The remaining notes are on the crystal's structure and ground state.", "Another structure of this formula, one built by analogy in space group I-42d, lies 13 meV per atom below the crystal."]}, "run_times": {"this_property": ["r²SCAN+rVV10 finite-difference Γ-point phonons with their ground state (8 atoms, 128 k-points): 82 s on 16 vCPUs (AMD EPYC).", "r²SCAN DFPT permittivity and Born charges with their ground state (8 atoms, 128 k-points, further k-points of its own for the field's response): 1.7 min on 16 vCPUs (AMD EPYC).", "Together these used 49 vCPU-minutes."]}}